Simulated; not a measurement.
{"formula": "Zr2Fe", "space_group": "Pnma", "property": "electric field gradients and quadrupole couplings", "method": {"name": "r²SCAN", "program": "dft", "known_error": "In our tests on 74 crystals, none a known magnet or with a U, 83 quadrupole couplings lay typically 10% from the measured ones, but small ones can be far off, and in four salts with nearly degenerate d orbitals Fe's Mössbauer splittings were mostly 1.6 to 3 times too large."}, "notes": ["The gradients are for atoms at rest. Vzz is the tensor's principal value of largest size. A coupling is the size of eQVzz/h, for the isotope's tabulated quadrupole moment Q (Stone, IAEA, INDC(NDS)-0833, 2021). A site's number counts its element's sites in the structure's order.", "The gradients are those of the magnetic state, whose order, uneven filling of the orbitals or slight distortion can give a site a gradient or an asymmetry that the structure's symmetry forbids. Where it makes a site's atoms differ, the largest is given. An NQR line leaves out the hyperfine field of that order, which would split it.", "The remaining notes are on the crystal's structure and ground state.", "r²SCAN puts the magnetic metals Cr, Fe and Co too low in energy beside many of their compounds, so one that has been made can seem unstable, most of all where that element is among its competing phases.", "r²SCAN can give a metal moments that are too large, or that the real one lacks, and can choose the wrong order."], "caution": "Some of these results are doubtful; see the notes after them.", "structure": {"cell": {"a": 6.452, "b": 4.391, "c": 8.069}, "sites": [["Zr", "4c", 0.0138, 0.25, 0.1782], ["Zr", "4c", 0.1556, 0.25, 0.5792], ["Fe", "4c", 0.2404, 0.25, 0.9041]], "relaxed_in": "r²SCAN", "starting_structure": "a calculated one from the Alexandria database"}, "values": {"sites": {"Zr1": {"Vzz_1e21_V_per_m2": -1.83, "asymmetry": 0.26, "Vzz_axis": "at 85° to its shortest bond (to Fe)", "isotope": "91Zr", "quadrupole_coupling_size_MHz": 7.81, "highest_NQR_line_MHz": 2.31}, "Zr2": {"Vzz_1e21_V_per_m2": -1.15, "asymmetry": 0.62, "Vzz_axis": "at 18° to its shortest bond (to Fe)", "isotope": "91Zr", "quadrupole_coupling_size_MHz": 4.88, "highest_NQR_line_MHz": 1.37}, "Fe": {"Vzz_1e21_V_per_m2": 0.84, "asymmetry": 0.13}}}, "ground_state": {"method": "r²SCAN", "program": "dft", "energy_above_hull_meV_per_atom": 150, "magnetic_order": "antiferromagnetic"}, "notes_on_the_results": {"notes": ["At Fe, a coarser mesh of k-points may change the gradient by up to a quarter, or by 0.04 × 10²¹ V/m² where it is small.", "The remaining notes are on the crystal's structure and ground state.", "Another structure of this formula, a measured one (COD 1523794) in space group I4/mcm, lies 38 meV per atom below the crystal."]}, "run_times": {"this_property": ["r²SCAN single point with electric field gradients, 2 runs (12 atoms, spin-polarised): 1.7 min (360 k-points) and 4.1 min (840 k-points) on 16 vCPUs (Intel Xeon)."]}}